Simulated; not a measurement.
{"formula": "Mg2Ir2Ge", "space_group": "C2/c", "property": "electric field gradients and quadrupole couplings", "method": {"name": "r²SCAN", "program": "dft", "known_error": "These runs use's own PAW data, which differ from the ground state's."}, "notes": ["The gradients are for atoms at rest. Vzz is the tensor's principal value of largest size. A coupling is the size of eQVzz/h, for the isotope's tabulated quadrupole moment Q (Stone, IAEA, INDC(NDS)-0833, 2021).", "Spin–orbit coupling is left out, which can move the gradients at and beside Ir. In our tests it moved some heavy elements' by next to nothing, and Bi's in Bi₂Se₃ by over half."], "caution": "Some of these results are doubtful; see the notes after them.", "values": {"sites": {"Mg": {"Vzz_1e21_V_per_m2": 2.01, "asymmetry": 0.75, "isotope": "25Mg", "quadrupole_coupling_size_MHz": 9.65, "highest_NQR_line_MHz": 2.66}, "Ir": {"Vzz_1e21_V_per_m2": -28.8, "asymmetry": 0.31, "Vzz_axis": "towards a neighbouring Ir", "isotope": "191Ir", "quadrupole_coupling_size_MHz": 568, "highest_NQR_line_MHz": 289}, "Ge": {"Vzz_1e21_V_per_m2": -16.5, "asymmetry": 0.49, "isotope": "73Ge", "quadrupole_coupling_size_MHz": 78.3, "highest_NQR_line_MHz": 12.8}}}, "structure": {"cell": {"a": 9.616, "b": 5.21, "c": 7.226, "beta": 103.15}, "sites": [["Mg", "8f", 0.1475, 0.1405, 0.1489], ["Ir", "8f", 0.1346, 0.3489, 0.512], ["Ge", "4e", 0, 0.6075, 0.25]], "relaxed_in": "r²SCAN", "starting_structure": "a guess, made by putting other elements into a known structure and scaling its cell"}, "ground_state": {"method": "r²SCAN", "program": "dft", "energy_above_hull_meV_per_atom": 5, "magnetic_order": "none"}, "notes_on_the_results": {"notes": ["By Löwdin's projections in the DFT code, Ir's d orbitals hold 8.39 electrons, and dxy + dx²−y² − (dxz + dyz)/2 − dz² is +0.28, with z along the axis of Vzz. These counts move charge from anions to cations, so they compare only between sites with like neighbours, and to about 0.03 electron. A positive imbalance makes Vzz more positive, but uneven p orbitals, which aren't counted, often outweigh it.", "The gradient at Ir is less sure than the known error says.", "At Mg and Ge, a coarser mesh of k-points may change the gradient by up to a quarter, or by 0.04 × 10²¹ V/m² where it is small."]}, "run_times": {"this_property": ["r²SCAN single point with electric field gradients (10 atoms, 2,400 k-points): 56 s on 16 vCPUs (Intel Xeon).", "r²SCAN single point with electric field gradients on a coarser k-mesh as a check (10 atoms, 1,152 k-points): 2.5 min on 4 vCPUs (Intel Xeon).", "r²SCAN single point (10 atoms, 576 k-points): 39 s on 16 vCPUs (Intel Xeon).", "Together these used 35 vCPU-minutes."]}}